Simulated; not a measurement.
{"property": "capture of carriers at a defect's level", "host": "crystalline InGaZnO₄, with Ga and Zn ordered in rows", "formula": "InGaZnO4", "space_group": "P2/m", "defect": "W on a site of In", "symbol": "W_In", "level": "(+2/+1)", "lies_on": "site 1 of In's 2 kinds (6 O at a mean 2.19 Å in the crystal)", "series": ["Capture at the levels of W_In in crystalline InGaZnO₄, with Ga and Zn ordered in rows", "Capture at the (+2/+1) level of W_In in crystalline InGaZnO₄, with Ga and Zn ordered in rows, alone and with a neighbouring defect", "Capture at the (+2/+1) level of defects on a site of In in crystalline InGaZnO₄, with Ga and Zn ordered in rows", "Capture at the (+2/+1) level of W on a cation's site, in several hosts"], "method": "Every value is calculated by DFT, and not measured, in our plane-wave PAW DFT code. Each is under its method's name: the screened hybrid HSE06; DD-r²SCAN, which is r²SCAN with a share of 1/ε∞ = 0.247 of unscreened exact exchange; the middle-range hybrid HISS; or plain r²SCAN, whose gap is too narrow. The cell has 168 sites, on r²SCAN's lattice, with one mean-value k-point and smooth cutoffs centred on 510 eV (HSE06 and HISS) and 540 eV (DD-r²SCAN and r²SCAN). Each charge's start came from a search of many sites, shapes and spins in r²SCAN and HSE06, on an earlier build. HSE06 relaxed those starts. To find two states that a downhill path joins, one charge's structure is then given the other charge and relaxed. Each method relaxed both states at those spins, and followed each along the line through the minima, with closed shells kept unpolarised. Lower electronic states were searched for at both minima's structures, and not at the other points. The points take a looser SCF tolerance than the default, which moved a test's energy by under 0.2 meV. Where the carrier leaves its orbital on the defect, the difference of the two curves is extended as a straight line. Levels have Kumagai and Oba's correction (Phys. Rev. B 89, 195205), and count from that method's own band edges. The ions beyond the cell are added, as a second vibration that a point charge displaces, to the relaxation energies, Huang–Rhys factors, light, barriers and cross-sections. Cross-sections follow Alkauskas, Yan and Van de Walle (Phys. Rev. B 90, 075202), on each method's anharmonic curves. All take HSE06's electron–phonon coupling with the bands within 26 meV of the edge, uncorrected for the cell's charge, and a point charge's Sommerfeld factor at HSE06's harmonic mean mass. That analysis is by our own code. There is no spin–orbit coupling, dispersion term, vibrational entropy or narrowing of the gap by vibrations.", "lab_check": {"result": "This kind missed most of the marks that were set before it was compared with measurements. Only its levels passed. The figures are HSE06's, mostly for Si, Ge and GaN, and no gate oxide or silicon nitride was checked.", "levels": "Passed in HSE06 and DD-r²SCAN, and missed in the other two. 55 of 57 were found, and missed by 0.13 eV on average (10% of the gap), and by up to 0.67. DD-r²SCAN's missed by 0.13, HISS's by 0.18 and r²SCAN's by 0.28. Differences within a host missed by 0.14 eV, which is 90% of their mean size, though those over 0.2 eV had the right sign in 93% of pairs. The only three in oxides (Ga₂O₃ and ZnO) were all about 0.4 eV too shallow (34 to 71% of their depth). HSE06's gaps of GaN and AlN are 8% too narrow, and the other hybrids' 5 to 16% too wide. Oxides' gaps may be further off.", "relaxation_energies": "Missed. 20 were too large by 0.17 eV on average (53% of the measured mean), as an offset and not a factor, and the other hybrids' were larger still. In GaN about 0.07 eV of that comes from how the measured ones are defined. Changes within a host were good to 28%, and those over 0.1 eV had the right sign in 96% of pairs. Ten phonon energies were 37% too low, largely as they leave out the ions beyond the cell.", "light": "Missed. All 16 energies were too low, by 0.45 eV on average (17%; DD-r²SCAN's missed by 12% and HISS's by 11%) and by up to 1.3 in ZnO, though changes over 0.2 eV within a host all had the right sign. Ten widths in GaN were within 11% on average, but their order was unreliable.", "cross_sections": "Missed badly. 30 of 44 got a value. The 16 that release under three times their relaxation energy were off by a median factor of 10, and by up to 10⁵. The other 14 were off by a median factor of about 6,000, and by up to 10¹⁰ or more, nearly all too low, as were all 7 at attractive centres.", "barriers": "Missed. The cross-sections' own had a value for only 11, which missed by 0.02 eV on average, or as much as their size. Of the 16 classical barriers on the curves, 8 were under 0.1 eV, and the rest were 0.12 to 2.3 eV. So a high barrier or a small cross-section here doesn't show that the real capture is slow."}, "known_error": "A random sample, of 69 levels of 25 defects, was repeated in HSE06 in a cell about twice as large, at one k-point. In gaps over 2 eV the levels moved by 0.3% of the gap on average, the relaxation energies by 1.5% of their mean and the barriers by 5% of theirs. In narrower gaps those were 1.3%, 7% and 27%, the last mostly in a few cases. Cross-sections typically moved under twofold, but at worst by over 10⁵ (in Ge). By the later, fuller set of those repeats, about one in nine distances between the minima, and one in seven Huang–Rhys factors, moved by 10% or more. Searching 26 crossings in all coordinates changed their barriers by about 20% of their mean, and lowered 5 by over 0.1 eV. In a small cell, VASP's HSE06 repeated 172 sums of the two relaxation energies to 0.3% of their mean in the wider gaps, and to 0.5% in the narrower. In one more it ended in another electronic state, and was 55% higher. A barrier that rests on an extended curve is rough. Searching 61 defects again, with three times the random moves, found a lower state at 7 of their 183 stable charges (4%).", "definitions": "Q is the mass-weighted distance along the straight line from the higher charge's minimum (x = 0) to the lower's (x = 1). A charge's relaxation energy is its energy at the other's structure above its own minimum. Its phonon energy is from the cell's curvature along Q about that minimum, and its Huang–Rhys factor counts the phonons in its relaxation. A barrier on the curves is the least classical energy at which the two states meet, with the carrier at its band's edge. Tunnelling or a crossing off the line can make a real activation energy far lower, and a repulsive centre's field adds to it. Marcus's is (released − λ)²/4λ, for the mean relaxation energy λ, where the two are within twofold. A capture is inverted if it releases more than the final charge's relaxation energy. Light's energies are vertical ones, between the level and that band's edge. They're given where they lie in the gap and both charges keep the carrier on the defect, and don't show that it glows. A width is at half height, for a Gaussian. It takes one vibration along the line for all those in the cell, and so is narrower than they would give wherever soft and stiff ones both take part. A cross-section is for direct capture by many phonons alone, into one final structure, and is the coefficient over √(3kT/m), with the density-of-states mass. It leaves out capture through excited or hydrogen-like states, other vibrations, Auger capture and light, so a real one can be far larger. The carrier is taken to be in its band, though many oxides trap holes by themselves. A host's atom between the sites, with an empty site beside it, has sometimes just swung aside by about 1 Å, with its bonds whole. A small v is a vacancy.", "notes_with_values_in_HSE06_unless_they_name_another_method": ["Some of these results are doubtful; see the notes after them."], "band_gap_eV": {"HSE06": 3.02, "DD-r²SCAN": 4.08, "HISS": 4.04, "r²SCAN": 1.79}, "level_above_valence_band_eV": {"HSE06": 2.62, "DD-r²SCAN": 3.06, "HISS": 3.03, "r²SCAN": 1.79}, "distance_between_the_minima_u½Å": {"HSE06": 1.85, "DD-r²SCAN": 1.87, "HISS": 1.94, "r²SCAN": 1.66}, "longest_move_of_an_atom_Å": {"HSE06": 0.12, "DD-r²SCAN": 0.13, "HISS": 0.13, "r²SCAN": 0.1}, "part_of_each_relaxation_energy_from_ions_beyond_the_cell_eV": 0.26, "states": [{"charge": 2, "net_spin_μB": 1, "structure_in_HSE06": "One W lies on a 6-fold site of In, with 6 O at 1.92 to 2.04 Å.", "relaxation_energy_eV": {"HSE06": 0.93, "DD-r²SCAN": 1.0, "HISS": 1.05, "r²SCAN": 0.81}, "phonon_energy_meV": {"HSE06": 42, "DD-r²SCAN": 44, "HISS": 44, "r²SCAN": 42}, "Huang_Rhys_factor": {"HSE06": 20.0, "DD-r²SCAN": 21.0, "HISS": 22.0, "r²SCAN": 17.0}}, {"charge": 1, "net_spin_μB": 2, "structure_in_HSE06": "One W lies on a 6-fold site of In, with 6 O at 2.02 to 2.13 Å.", "relaxation_is_a_rough_one_from_an_extended_curve_in": "HSE06 and r²SCAN", "relaxation_energy_eV": {"HSE06": 0.93, "DD-r²SCAN": 1.03, "HISS": 1.1, "r²SCAN": 0.74}, "phonon_energy_meV": {"HSE06": 41, "DD-r²SCAN": 43, "HISS": 43, "r²SCAN": 40}, "Huang_Rhys_factor": {"HSE06": 20.0, "DD-r²SCAN": 22.0, "HISS": 23.0, "r²SCAN": 16.0}}], "electron_capture": {"reaction": "W_In(+2) + e⁻ → W_In(+1)", "centre": "attractive", "energy_released_eV": {"HSE06": 0.4, "DD-r²SCAN": 1.03, "HISS": 1.01, "r²SCAN": 0.0}, "barrier_rests_on_an_extended_curve_in": "r²SCAN", "barrier_on_the_curves_eV": {"HSE06": 0.08, "DD-r²SCAN": 0.0, "HISS": 0.0}, "Marcus's_barrier_eV": {"HSE06": 0.07, "DD-r²SCAN": 0.0, "HISS": 0.0, "r²SCAN": 0.19}, "absorbed_light_that_frees_the_carrier_eV": {"HSE06": 1.34, "DD-r²SCAN": 2.02, "HISS": 2.07, "r²SCAN": 0.81}, "doubts_on_the_cross_section": "An attractive centre often captures much faster through its hydrogen-like states.", "direct_multiphonon_cross_section_at_300_K_cm²": {"HSE06": 1.2e-15, "DD-r²SCAN": 2.3e-14, "HISS": 2.2e-14, "r²SCAN": 7.5e-18}, "its_range_among_the_hybrids_in_decades": 1.3, "in_HSE06": {"coupling_eV_per_u½Å": 0.02, "coupling_taken_at": "W_In(+1)", "Sommerfeld_factor_at_300_K": 14.0, "coefficient_at_300_K_cm³_per_s": 2.7e-08, "cross_section_cm²": {"150 K": 1.1e-15, "450 K": 1.3e-15}, "its_activation_energy_near_300_K_eV": 0.01}}, "hole_capture": {"reaction": "W_In(+1) + h⁺ → W_In(+2)", "centre": "repulsive", "energy_released_eV": {"HSE06": 2.62, "DD-r²SCAN": 3.06, "HISS": 3.03, "r²SCAN": 1.79}, "barrier_rests_on_an_extended_curve_in": "DD-r²SCAN and HISS", "Marcus's_barrier_eV": {"HSE06": 0.76, "DD-r²SCAN": 1.03, "HISS": 0.88, "r²SCAN": 0.33}, "emitted_light_eV": {"HSE06": 1.68, "DD-r²SCAN": 2.06, "HISS": 1.98, "r²SCAN": 0.98}, "its_width_at_0_K_eV": {"HSE06": 0.49, "DD-r²SCAN": 0.51, "HISS": 0.51, "r²SCAN": 0.47}, "direct_multiphonon_cross_section_at_300_K_cm²": {"HSE06": "under 1e-24", "DD-r²SCAN": "under 1e-24", "HISS": "under 1e-24", "r²SCAN": 1.4e-22}, "in_HSE06": {"coupling_eV_per_u½Å": 0.013, "coupling_taken_at": "W_In(+1)", "Sommerfeld_factor_at_300_K": 0.00055}}, "agreement_between_methods": {"the_level_lies": {"in the gap's upper half": "HSE06, DD-r²SCAN and HISS", "outside the gap": "r²SCAN"}, "the_lower_barrier_on_the_curves_is": {"the electron's": "HSE06, DD-r²SCAN, HISS and r²SCAN"}, "the_electron's_capture_is": {"not inverted": "HSE06, DD-r²SCAN, HISS and r²SCAN"}, "the_hole's_capture_is": {"inverted": "HSE06, DD-r²SCAN, HISS and r²SCAN"}, "range_of_λ_among_the_hybrids_as_percent_of_its_mean": 15}, "atoms_in_HSE06": {"orbital_that_takes_the_carrier": "By Löwdin's projections at x = 0.5 and one k-point, which can make like atoms differ, it has 70% on W1 (mostly d), and 1% on the half of the atoms that is furthest from the defect.", "bonds_and_near_distances_that_change_most_Å_from_+2_to_+1": ["O1–W1 1.921 → 2.024", "O2–W1 1.921 → 2.023", "In2–O1 2.289 → 2.191", "In1–O2 2.289 → 2.191", "O5–W1 2.043 → 2.126", "O6–W1 2.044 → 2.126"], "columns": "atom | place at x = 0, in Å from the defect's middle | move to x = 1, in Å | moments at x = 0 and 1, in μB | Bader charges likewise", "nearest_atoms": ["W1 | 0.00 0.00 0.00 | 0.00 0.00 0.00 | 0.78 1.57 | 2.92 2.51", "O1 | 1.45 -0.80 -0.97 | 0.12 -0.03 0.00 | 0.00 0.04 | -1.27 -1.31", "O2 | -1.45 0.80 0.97 | -0.12 0.03 0.00 | 0.00 0.04 | -1.27 -1.31", "O3 | 0.04 1.76 -0.97 | 0.02 0.02 0.00 | 0.03 0.04 | -1.29 -1.31", "O4 | -0.04 -1.76 0.97 | -0.02 -0.02 0.00 | 0.03 0.04 | -1.29 -1.31", "In1 | -3.34 -0.03 -0.02 | 0.01 0.00 0.01 | 0.00 0.03 | 1.99 1.98", "In2 | 3.34 0.03 0.02 | -0.01 0.00 -0.01 | 0.00 0.03 | 1.99 1.98"]}, "curves_in_HSE06": {"columns": "x | Q in u½Å | the cell's energy in eV above its own minimum, of W_In(+2) | of W_In(+1). Brackets mark a point that the curve leaves out, as one charge's electrons are changing their state there or before it, and a dash one that wasn't obtained.", "points": ["-1.78 | -3.29 | 2.425 | –", "-1.32 | -2.44 | 1.407 | –", "-0.88 | -1.63 | 0.612 | –", "-0.44 | -0.82 | 0.150 | (0.876)", "0.00 | 0.00 | 0.000 | (0.627)", "0.25 | 0.46 | 0.045 | 0.381", "0.50 | 0.92 | 0.176 | 0.172", "0.75 | 1.39 | 0.386 | 0.043", "1.00 | 1.85 | 0.672 | 0.000", "1.45 | 2.68 | 1.363 | 0.140", "1.93 | 3.57 | 2.357 | 0.598", "2.43 | 4.50 | (3.658) | 1.397", "2.96 | 5.47 | – | 2.596"]}, "host_crystal": {"primitive_cell_Å": ["6.6346 0.0248 0.0275", "-1.6479 2.8543 0.0000", "1.6985 0.9806 8.6074"], "supercell_matrix": [[-2, -3, 1], [0, 3, -1], [-1, -3, -1]], "nearest_image_Å": 13.2, "means_over_directions_in_r²SCAN": {"optical_permittivity": 4.05, "static_permittivity": 11.9, "mean_longitudinal_optical_phonon_meV": 70}, "masses_of_one_band_and_valley_in_HSE06": {"electron": {"density_of_states": 0.25, "harmonic_mean": 0.25}, "hole": {"density_of_states": 2.1, "harmonic_mean": 1.7}}}, "notes_on_the_results": {"notes_with_values_in_HSE06_unless_they_name_another_method": ["In r²SCAN the level lies outside the gap, so one of the two charges would give up its carrier to a band."]}, "run_times": ["HSE06 relaxation and search for lower electronic states in our DFT code, 3 runs (168 atoms): 48 to 69 s each on one H200.", "HSE06 in our DFT code: both charges' relaxations, the points of both curves, and the searches for lower electronic states (168 atoms): 346 s on one H200.", "HSE06 relaxation of the perfect supercell, and band edges in the primitive cell, in our DFT code (168 atoms): 20 s on one H200.", "HSE06 electron–phonon couplings with the band edges in our DFT code (168 atoms): 197 s on one H200.", "DD-r²SCAN in our DFT code: both charges' relaxations, the points of both curves, and the searches for lower electronic states (168 atoms): 484 s on one H200.", "DD-r²SCAN relaxation of the perfect supercell, and band edges in the primitive cell, in our DFT code (168 atoms): 27 s on one H200.", "HISS in our DFT code: both charges' relaxations, the points of both curves, and the searches for lower electronic states (168 atoms): 493 s on one H200.", "HISS relaxation of the perfect supercell, and band edges in the primitive cell, in our DFT code (168 atoms): 41 s on one H200.", "r²SCAN in our DFT code: both charges' relaxations, the points of both curves, and the searches for lower electronic states (168 atoms): 1,768 s on 32 vCPUs (Intel Xeon).", "r²SCAN relaxation of the perfect supercell, and band edges in the primitive cell, in our DFT code (168 atoms): 18 s on 32 vCPUs (AMD EPYC)."]}